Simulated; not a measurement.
{"formula": "FePd4Au3", "space_group": "P4/mmm", "property": "Mössbauer parameters", "of": {"nucleus": "197Au"}, "method": {"name": "r²SCAN", "program": "dft", "known_error": "Those of linear gold(I) were 11 to 38% too small, and those of square-planar gold(III) up to 1.9 mm/s off, most of all where the measured one is near zero. These runs use the DFT code's usual PAW data, as the ground state did."}, "notes": ["The hyperfine field rests on the calculated magnetic order, leaves out its orbital and dipolar parts, which can be as large, and isn't given as a value. It has hardly been tested at this nucleus, and may be several times off.", "Spin–orbit coupling is left out, which can move the gradients at and beside Au. In our tests it moved some heavy elements' by next to nothing, and Bi's in Bi₂Se₃ by over half.", "The gradients are those of the magnetic state, whose order, uneven filling of the orbitals or slight distortion can give a site a gradient or an asymmetry that the structure's symmetry forbids.", "The remaining notes are on the crystal's structure and ground state.", "r²SCAN puts the magnetic metals Cr, Fe and Co too low in energy beside many of their compounds, so one that has been made can seem unstable, most of all where that element is among its competing phases.", "r²SCAN can give a metal moments that are too large, or that the real one lacks, and can choose the wrong order."], "caution": "The crystal's structure or ground state is in some doubt; see the notes after the results.", "values": {"sites": {"Au1": {"isomer_shift_mm_per_s": null, "quadrupole_splitting_mm_per_s": -0.15, "Vzz_1e21_V_per_m2": -1.45, "asymmetry": 0, "Vzz_axis": "along c", "contact_hyperfine_field_T": null}, "Au2": {"isomer_shift_mm_per_s": null, "quadrupole_splitting_mm_per_s": 0.14, "Vzz_1e21_V_per_m2": 1.31, "asymmetry": 0, "Vzz_axis": "along c", "contact_hyperfine_field_T": null}}}, "structure": {"cell": {"a": 2.888, "c": 14.994}, "sites": [["Fe", "1a", 0, 0, 0], ["Pd", "2h", 0.5, 0.5, 0.1066], ["Pd", "2h", 0.5, 0.5, 0.3701], ["Au", "1b", 0, 0, 0.5], ["Au", "2g", 0, 0, 0.2409]], "relaxed_in": "r²SCAN", "starting_structure": "a calculated one from the Alexandria database"}, "ground_state": {"method": "r²SCAN", "program": "dft", "energy_above_hull_meV_per_atom": 10, "magnetic_order": "ferromagnetic", "kind_of_order_is_decided_in_this_method": false}, "notes_on_the_results": {"notes": ["The parameters are for atoms at rest. Velocities are for the γ ray of 77.3 keV. The splitting has the sign of eQVzz, for the ground level's tabulated quadrupole moment Q of +547 mb (Stone, IAEA, INDC(NDS)-0833, 2021). A site's number counts its element's sites in the structure's order.", "At Au1 the isomer shift comes out as +0.29 mm/s.", "At Au1 the calculation gives a contact hyperfine field of −1.7 T, counted as positive along the crystal's net spin moment.", "At Au2 the isomer shift comes out as +0.45 mm/s.", "At Au2 the calculation gives a contact hyperfine field of −24.1 T, counted as positive along the crystal's net spin moment.", "By Löwdin's projections in the DFT code, Au1's d orbitals hold 9.73 electrons, and dxy + dx²−y² − (dxz + dyz)/2 − dz² is −0.01, with z along the axis of Vzz; Au2's d orbitals hold 9.74 electrons, and dxy + dx²−y² − (dxz + dyz)/2 − dz² is 0.00, with z along the axis of Vzz. These counts move charge from anions to cations, so they compare only between sites with like neighbours, and to about 0.03 electron. A positive imbalance makes Vzz more positive, but uneven p orbitals, which aren't counted, often outweigh it.", "The isomer shift is against a source in Pt, from the density at the nucleus by a straight line that is fitted to the measured shifts of 12 sites. It misses those by nearly a fifth of their range, so the shift isn't given as a value.", "The remaining notes are on the crystal's structure and ground state.", "The crystal lies 10 meV per atom above another structure of this formula, one built by analogy with a form of FePd₄Cu₃, in space group P4/mmm too but with its atoms arranged differently.", "The magnetic order is undecided, since the lowest states are too close to rank with confidence."]}, "run_times": {"this_property": ["r²SCAN single point with electric field gradients (8 atoms, 3,136 k-points, spin-polarised): 35 s on 16 vCPUs (AMD EPYC).", "r²SCAN single point with electric field gradients on a coarser k-mesh as a check (8 atoms, 1,452 k-points, spin-polarised): 3.5 min on 4 vCPUs (Intel Xeon).", "r²SCAN single point (8 atoms, 676 k-points, spin-polarised): 65 s on 4 vCPUs (AMD EPYC).", "Together these used 28 vCPU-minutes."]}}